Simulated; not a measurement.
{"formula": "Y3MnO6", "space_group": "Cmc2_1", "property": "relaxed structure and formation energy", "method": {"name": "r²SCAN+U (U = 1.7 eV on Mn)", "program": "dft", "known_error": "On oxides and halides with a U in our tests, it missed measured formation enthalpies by 0.03 eV per atom and volumes by 1% on average. Its competing phases and elements may have used one too. Put on one zero, their energies agreed within 0.13 meV per atom in nine of ten, but about one magnetic run in fifty ended in another state."}, "notes": ["The hull is built from a list of measured and predicted phases of these elements, in the same method. Most of those were relaxed by a learned potential and then loosely by DFT, which in a few left the potential's cell as it was.", "The energies of the metals with a U, and of O₂, F₂ and Cl₂, each have a shift that is fitted to measured formation enthalpies.", "A label such as Y1 counts that element's sites, in the structure's order.", "The formation energy is relative to hcp Y (ferromagnetic in r²SCAN, unlike the real metal; the moments lower that metal by about 40 meV per Y atom), Mn's fitted energy and O₂'s fitted energy.", "Our list of phases has no other structure of this formula, so none was compared.", "In our tests on oxides, the gap in r²SCAN with a U missed measured ones by 0.5 eV on average, and was about as often too wide as too narrow.", "r²SCAN+U can choose the wrong magnetic order, or give one to a crystal that really has none."], "caution": "Some of these results are doubtful; see the notes after them.", "values": {"formation_energy_eV_per_atom": -3.423, "energy_above_hull_meV_per_atom": 80, "band_gap_eV": 1.56, "gap_is_direct": false, "least_direct_gap_eV": 1.61, "density_g_per_cm3": 5.32, "volume_Å3_per_atom": 13.04, "magnetic_order": "antiferromagnetic", "kind_of_order_is_decided_in_this_method": true, "net_moment_μB_per_formula_unit": 0.0, "dimensions_of_bonding": 3, "is_polar": true, "nearest_neighbours_Å": {"Mn–O": 1.86, "Y–O": 2.21}, "neighbours": {"Y1": "7 O at 2.26 to 2.50 Å", "Y2": "7 O (6 at 2.21 to 2.42 and 1 at 2.83 Å)", "Mn": "5 O (1 at 1.86, 3 at 2.00 and 1 at 2.13 Å)", "O1 and O3": "1 Mn at 1.86 to 2.00 Å and 3 Y at 2.21 to 2.50 Å", "O2": "2 Mn at 2.00 and 2.13 Å (166° apart) and 4 Y (2 at 2.41 and 2 at 2.83 Å)", "O4": "4 Y (2 at 2.22, 1 at 2.26 and 1 at 2.29 Å)"}, "shortest_distances_of_other_pairs_Å": {"Y–Mn": 3.23, "Y–Y": 3.52}, "lowest_mixture_of_other_formulas": [{"formula": "Y2O3", "space_group": "Ia-3", "share_of_atoms": 0.5, "formation_energy_eV_per_atom": -3.96, "structure_is_from": "the Materials Project"}, {"formula": "YMnO3", "space_group": "P6_3cm", "share_of_atoms": 0.5, "formation_energy_eV_per_atom": -3.046, "structure_is_from": "the Materials Project"}], "energy_above_that_mixture_meV_per_atom": 80}, "structure": {"cell": {"a": 8.972, "b": 10.801, "c": 5.384}, "sites": [["Y", "4a", 0, 0.105, 0], ["Y", "8b", 0.2058, 0.3832, 0.0557], ["Mn", "4a", 0, 0.3571, 0.5654], ["O", "4a", 0, 0.2796, 0.2575], ["O", "4a", 0, 0.4801, 0.8429], ["O", "8b", 0.1497, 0.253, 0.7452], ["O", "8b", 0.1581, 0.0144, 0.2789]], "relaxed_in": "r²SCAN+U (U = 1.7 eV on Mn)", "before_relaxation": {"source": "a guess, made by putting other elements into a known structure and scaling its cell", "space_group": "Cmc2_1", "cell": {"a": 8.988, "b": 11.246, "c": 5.486}, "sites": [["Y", "4a", 0, 0.1024, 0], ["Y", "8b", 0.1962, 0.3917, 0.0502], ["Mn", "4a", 0, 0.3133, 0.5803], ["O", "4a", 0, 0.2846, 0.2485], ["O", "4a", 0, 0.458, 0.7471], ["O", "8b", 0.1567, 0.2366, 0.7651], ["O", "8b", 0.1605, 0.0167, 0.2767]]}}, "notes_on_the_results": {"notes": ["DFT reaches this structure both by itself and after a learned potential has taken the relaxation's first steps. No distortion of lower symmetry was looked for, except any that an order of spins or orbitals brings, so the crystal may be unstable against one.", "The crystal's relaxation moved far from the starting structure.", "Through its 7 O, Y1 shares edges with 8 Y and 1 Mn, and corners with 2 Y and 1 Mn. Through its 7 O, Y2 shares a face with 1 Y, edges with 5 Y and 3 Mn, and corners with 5 Y and 1 Mn. Through its 5 O, Mn shares edges with 7 Y, and corners with 3 Y and 2 Mn (Mn–O–Mn 166°).", "In rougher runs, whose k-points may differ, another magnetic order lies only 3.0 meV per Mn above the one that is given, and has a gap in r²SCAN+U that is about 0.4 eV narrower.", "Occupations of the d shells' natural orbitals, out of 1 for each spin, with U = 1.7 eV on Mn: Mn, majority 1.00, 0.99 × 2, 0.98, 0.46 and minority 0.24, 0.15, 0.10, 0.09, 0.07.", "The electrons with a U may settle in several states, and this is the lowest that a search found in this cell.", "The band gap is indirect, from the zone-boundary point k = (0, 0, 0.5) to a point near k = (0, 0.73, 0.12). The least direct gap lies at the zone-boundary point k = (0, 0, 0.5). Here k is in the reciprocal axes of the conventional cell."]}, "run_times": {"relaxation_and_ground_state": ["The learned potential PET-OMat, first guess at the structure, which DFT may not use (20 atoms): 8 s on 4 vCPUs (Intel Xeon).", "r²SCAN+U single point, 10 runs (20 atoms, spin-polarised): from 20 s to 38 s (both of those: 48 k-points) on 4 vCPUs, summing to 4.7 min.", "r²SCAN+U single point, 11 runs (spin-polarised): from 21 s (40 atoms, 24 k-points, light settings) to 39 s (40 atoms, 32 k-points, light settings) on 16 vCPUs (AMD EPYC), summing to 5.7 min.", "r²SCAN+U search for the lowest filling of the orbitals, 3 runs (20 atoms, spin-polarised, light settings): from 12 s (8 k-points) to 34 s (12 k-points) on 4 vCPUs (AMD EPYC), summing to 62 s.", "r²SCAN+U relaxation, 3 runs (20 atoms, spin-polarised): from 23 s (48 k-points, 6 steps) to 32 s (48 k-points, 8 steps) on 16 vCPUs (AMD EPYC), summing to 86 s.", "r²SCAN+U single point with band energies, 2 runs (20 atoms, 180 k-points, spin-polarised): 40 s (bands at 50 k-points) and 52 s (bands at 94 k-points) on 16 vCPUs (AMD EPYC).", "Together these used 2.7 vCPU-hours."]}}